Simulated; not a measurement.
{"formula": "La2Zr2O7", "space_group": "C2/m", "property": "point defect", "of": {"defect": "interstitial Zr"}, "method": {"name": "DD-RSH-CAM supercell at one k-point, with the atoms held where r²SCAN left them after a search in PBEsol, and corrected for its size", "program": "VASP 6.6.1, with our DFT code for the band gap and the permittivities, and pydefect 0.10.1 for the correction"}, "notes": ["Charges from +4 to −4 were calculated, in a supercell of 55 atoms whose images lie 9.9 Å apart. There, at one mean-value k-point, away from Γ, VASP relaxed 21 defect structures with PBEsol, and then, with r²SCAN, the best at each charge that the defect held. A relaxation stops, often at its first step in the second functional, once it is predicted to gain under 4 meV more in the first or 8 meV in the second, and that gain is counted. One that runs out of steps may have up to 50 meV left. The size correction (after Kumagai and Oba) uses a static permittivity of 10.1 to 15.3 by axis.", "Each charge's spin was chosen at a k-point that splits degenerate levels, and in PBEsol unless another came close there, so a higher one may be the true one. Only its likeliest places were calculated, so a lower one may have been missed. Only the nearest neighbours are listed, so longer bonds may be left out.", "The remaining notes are on the crystal's structure and ground state.", "The gap in r²SCAN is typically 20 to 30% too narrow, by our tests."], "caution": "Some of these results are doubtful; see the notes after them.", "structure": {"cell": {"a": 7.189, "b": 10.04, "c": 5.651, "beta": 100.51}, "sites": [["La", "4g", 0, 0.3072, 0], ["Zr", "4i", 0.2531, 0, 0.4023], ["O", "2c", 0, 0, 0.5], ["O", "4i", 0.4412, 0, 0.7195], ["O", "8j", 0.2327, 0.1642, 0.2057]], "relaxed_in": "r²SCAN", "starting_structure": "a calculated one from the Alexandria database"}, "values": {"host_band_gap_eV": 7.2, "stable_charges": [4, 3, 2, 1, 0, -1, -3], "further_charges_may_be_stable": true, "transition_levels": [{"charges": "+4/+3", "above_valence_band_eV": 4.37, "below_conduction_band_eV": 2.83}, {"charges": "+3/+2", "above_valence_band_eV": 5.19, "below_conduction_band_eV": 2.01}, {"charges": "+2/+1", "above_valence_band_eV": 5.81, "below_conduction_band_eV": 1.4}, {"charges": "+1/0", "above_valence_band_eV": 6.27, "below_conduction_band_eV": 0.93}, {"charges": "0/-1", "above_valence_band_eV": 6.74, "below_conduction_band_eV": 0.46}, {"charges": "-1/-3", "above_valence_band_eV": 6.97, "below_conduction_band_eV": 0.23}]}, "ground_state": {"method": "r²SCAN", "program": "our DFT code", "energy_above_hull_meV_per_atom": 156, "magnetic_order": "none"}, "notes_on_the_results": {"notes": ["VASP then ran DD-RSH-CAM on nine of the defect's structures and on the perfect cell, with the atoms held. Those are the states that were stable in r²SCAN or might become so, with any other spin that lay lowest in PBEsol but that neither of the two could hold, and the hybrid hasn't tested any other charge. The valence-band top is the perfect cell's highest level, moved by r²SCAN's step from its k-point to the true top, and the gap of 7.2 eV is DD-RSH-CAM's by our DFT code. DD-RSH-CAM's share of exact exchange falls from 100% at short range to 28% at long range, which is the inverse of the crystal's electronic permittivity, and is half way between at 0.4 Å. Where a band edge is made of d levels whose shell isn't full, DD-RSH-CAM's gap can be far too wide: by 1 to 3 eV in the monoxides from MnO to NiO (Liu et al., 2020, J. Phys.: Condens. Matter 32, 015502). In our tests it is 0.7 eV too wide in TiO₂, whose shell is empty, and in LiCoO₂, whose cobalt has no moment, it is 6.5 eV where HSE06 gives 4.2.", "As the Fermi level rises through the gap, the defect's charge goes from +4 to +3, then +2, then +1, then 0, then −1, then −3. (+4/+3) lies 4.37 eV above the valence-band top and 2.83 eV below the conduction-band bottom. (+3/+2) lies 5.19 eV above the valence-band top and 2.01 eV below the conduction-band bottom. (+2/+1) lies 5.81 eV above the valence-band top and 1.40 eV below the conduction-band bottom. (+1/0) lies 6.27 eV above the valence-band top and 0.93 eV below the conduction-band bottom. (0/−1) lies 6.74 eV above the valence-band top and 0.46 eV below the conduction-band bottom. (−1/−3) lies 6.97 eV above the valence-band top and 0.23 eV below the conduction-band bottom. It takes more than one electron at once, but there the charge −2 lies 0.08 eV higher, so near that a negative U isn't shown.", "Counting from the valence-band top, the study from r²SCAN's energies, in HSE06's gap of 5.6 eV, has (+4/+3) at 3.16 eV; (+3/+2) at 3.84 eV; (+2/+1) at 4.28 eV; (+1/0) at 4.77 eV; (0/−1) at 5.25 eV; (−1/−3) at 5.63 eV. That puts (+4/+3) 2.47 eV, (+3/+2) 1.80 eV, (+2/+1) 1.35 eV, (+1/0) 0.87 eV, (0/−1) 0.39 eV and (−1/−3) 0.00 eV below HSE06's conduction-band bottom.", "At a charge of +4, it has 6 O at 2.08 to 2.19 Å, and 3 O atoms have moved 0.6 to 0.8 Å towards it. At a charge of +3, with one unpaired electron and 70% of the atoms' spin on one Zr, it has 6 O at 2.13 to 2.27 Å, and one O atom has moved 0.8 Å towards it. At a charge of +2, it has 6 O at 2.18 to 2.28 Å, and one O atom has moved 0.8 Å towards it. At a charge of +1, with one unpaired electron and 74% of the atoms' spin on two Zr, it has 5 O at 2.13 to 2.34 Å, and 2 O atoms have moved 0.7 Å off their sites. At a charge of 0, it has 5 O at 2.18 to 2.42 Å.", "At a charge of −3, DD-RSH-CAM leaves a force of 0.7 eV/Å, net of any in the perfect cell, on an atom, so that state might gain up to some tenths of an eV by relaxing.", "Where Zr has a partly filled d or f shell, its levels are less sure, since its structures and spins come from semilocal functionals, and a hybrid too can misplace such a shell. Much of the conduction-band bottom lies on La, whose 4f levels r²SCAN misplaces, so the defect's levels are less sure than usual. That near the conduction-band bottom, and at so high a charge, (−1/−3) may not lie in the gap at all, given the error of the correction for the cell's size.", "The remaining notes are on the crystal's structure and ground state.", "The crystal lies 156 meV per atom above another structure of this formula, a measured one (COD 2002248) in space group Fd-3m."], "on_the_method": {"known_error": "This sort of defect wasn't checked systematically, but donors' levels deeper than 0.1 eV were 0.4 eV from measured ones on average, and anion vacancies' 0.2 eV."}}, "run_times": {"this_property": ["Our DFT code, r²SCAN DFPT permittivity and Born charges with their ground state (11 atoms, 48 k-points, further k-points of its own for the field's response): 9 s on 16 vCPUs (AMD EPYC).", "Our DFT code, RPA@r²SCAN dielectric matrix at one q-point with its ground state (11 atoms, 3 k-points, 836 empty bands, 150 eV screening cutoff): 11 s on 16 vCPUs (AMD EPYC).", "Our DFT code, DD-RSH-CAM single point (11 atoms, 30 k-points): 37 s on 16 vCPUs (Intel Xeon).", "Our DFT code, DD-RSH-CAM's screened stand-in single point with band energies (11 atoms, 30 k-points, bands at 3 k-points): 62 s on 16 vCPUs (AMD EPYC).", "Our DFT code, r²SCAN single point (11 atoms, 48 k-points): 8 s on 4 vCPUs (AMD EPYC).", "Our DFT code, HSE06 single point with band energies (11 atoms, 30 k-points, bands at 3 k-points): 62 s on 16 vCPUs (AMD EPYC).", "Our DFT code, r²SCAN single point with band energies (11 atoms, 80 k-points, bands at 4 k-points): 9 s on 4 vCPUs (AMD EPYC).", "Our DFT code, r²SCAN DFPT Γ-point phonons, permittivity and Born charges with their ground state (11 atoms, 48 k-points, further k-points of its own for the field's response): 24 s on 16 vCPUs (AMD EPYC).", "pydefect, finite-size charge corrections, 35 runs: 1 to 4 s each on 4 vCPUs, summing to 82 s.", "Its runs, timed or not, include those on the perfect crystal, and the semilocal search for the defect's structures."]}}